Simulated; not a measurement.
{"material": "GaN with Y on 16.7% of the cation sites, as a (0001) film at +1% biaxial strain", "wanted": "its permittivity, stiffness and piezoelectric constants", "series": ["GaN with 8 X on cation sites, in a cell of 48 formula units, as a film at +1% strain: the element X changes", "Wurtzites with 8 Y on cation sites, in a cell of 48 formula units, as a film at +1% strain: the host changes", "GaN with n Y on cation sites, in a cell of 48 formula units, as a film at +1% strain: the number n changes", "GaN with 8 Y on cation sites, in a cell of 48 formula units, as a film: the strain changes"], "method": "Plane-wave PAW DFT in our DFT code, at 0 K, in a neutral periodic cell of 48 formula units, Ga40Y8N48, with a smooth cutoff centred at 570 eV (510 in HSE06). Structures were searched with the learned potential PET-MAD, and relaxed on the forces of r²SCAN+rVV10. The cations are in one fixed quasi-random arrangement. The film is a bulk cell with no surfaces, whose plane is held at this strain from the same composition's stress-free wurtzite phase (positive is tensile). Its height is free. Values in r²SCAN, PBEsol and LDA are each relaxed again in that functional, on its own lattice. Gaps are between the last filled and the first empty level on four k-points that include Γ, after a search for lower electronic states, and HSE06's are on the r²SCAN+rVV10 structures. Optical permittivities and Born charges are by perturbation theory, on k-points that our DFT code refines. The ions' harmonic response, the stiffness and the Berry phases are by finite differences on a shifted 2×2×2 k-mesh.", "definitions": "Permittivities are relative and at fixed strain, stiffnesses are at fixed field, and piezoelectric constants are the proper ones. All are those of one domain, with no part from moving walls, hopping defects or a change of phase. Axis 3 is c, from a cation to the anion that it bonds along c, and the tensors are averaged about it. d33f = e33/C33 and e31f = e31 − e33·C13/C33 are a clamped film's, kt² = e33²/(e33² + ε₀·ε33·C33), and the sound speed is the longitudinal one at open circuit. Stiffnesses are the slopes of the stress in the strained state, and C13 is that of σ3. The effective polar frequency is that at which one vibration with all the Born charges' strength would give the ions' part of the permittivity. The shifts are means along axis 3, for a field or a strain along it, and linearity is tested only there. Coordinations are Hoppe's effective ones.", "known_errors": ["Mean errors of r²SCAN+rVV10 against measurements at room temperature, with marks that were set beforehand: undoped wurtzites' stiffness, 5% on 15 values (mark 10%); undoped wurtzites' piezoelectric constants, 17% on 6 values (mark 20%); undoped wurtzites' static permittivity, 8% on 5 values (mark 15%); d33 in wurtzite alloys other than AlScN, 57% on 4 values (mark 30%), which misses; their gain in d33, 37% on 6 changes with doping (mark 50%); wurtzites' optical permittivity, 12% on 11 values (mark 10%) and 37% on 5 changes with doping (mark 50%), which misses.", "For GaN alone, the sizes were off by these amounts: static permittivity +0 to +1% (2 values); stiffness −2 to +5% (5 values); optical permittivity +1% (1 value).", "Most alloys' measured values are films' or resonators', and laboratories differ by up to about half, so that error may not all be the method's. Strained films, GaN's piezoelectric constants and hosts other than AlN, GaN and ZnO weren't checked against measurements.", "Against denser k-meshes, in three alloys, the semilocal permittivities, stiffnesses and e33 moved by 0.2% at most, and the shears' e by under 2%.", "In 8 polar cells VASP, along our DFT code's patterns of shifts, differed on average by 12.6% in the ions' part of ε33, 1.2% in e33 and 0.3% in C33.", "In 12 nitride alloys, the standard deviation between two or three quasi-random arrangements was 0 to 8% in e33, 1 to 12% in d33f and 0 to 5% in ε33."], "phases": {"wurtzite": {"static_permittivity_33": {"r²SCAN+rVV10": 12.94, "r²SCAN": 13.04, "PBEsol": 13.74, "LDA": 13.26}, "static_permittivity_11": {"r²SCAN+rVV10": 10.9, "r²SCAN": 10.98, "PBEsol": 11.49, "LDA": 11.09}, "optical_permittivity_33": {"r²SCAN+rVV10": 5.87, "r²SCAN": 5.85, "PBEsol": 6.43, "LDA": 6.24}, "optical_permittivity_11": {"r²SCAN+rVV10": 5.82, "r²SCAN": 5.81, "PBEsol": 6.34, "LDA": 6.19}, "e33_C_per_m2": {"r²SCAN+rVV10": 1.56, "r²SCAN": 1.5, "PBEsol": 1.57, "LDA": 1.65}, "e31_C_per_m2": {"r²SCAN+rVV10": -0.52, "r²SCAN": -0.48, "PBEsol": -0.51, "LDA": -0.55}, "e15_C_per_m2": {"r²SCAN+rVV10": -0.29, "r²SCAN": -0.26, "PBEsol": -0.27, "LDA": -0.3}, "d33f_pm_per_V": {"r²SCAN+rVV10": 5.82, "r²SCAN": 5.61, "PBEsol": 6.24, "LDA": 6.17}, "e31f_C_per_m2": {"r²SCAN+rVV10": -1.16, "r²SCAN": -1.08, "PBEsol": -1.16, "LDA": -1.25}, "thickness_coupling_kt2_percent": {"r²SCAN+rVV10": 7.4, "r²SCAN": 6.8, "PBEsol": 7.5, "LDA": 8.0}, "C33_GPa": {"r²SCAN+rVV10": 269, "r²SCAN": 267, "PBEsol": 252, "LDA": 268}, "C11_GPa": {"r²SCAN+rVV10": 277, "r²SCAN": 275, "PBEsol": 264, "LDA": 280}, "C12_GPa": {"r²SCAN+rVV10": 125, "r²SCAN": 120, "PBEsol": 117, "LDA": 127}, "C13_GPa": {"r²SCAN+rVV10": 109, "r²SCAN": 106, "PBEsol": 105, "LDA": 113}, "C44_GPa": {"r²SCAN+rVV10": 80, "r²SCAN": 81, "PBEsol": 76, "LDA": 79}, "sound_speed_along_c_km_per_s": {"r²SCAN+rVV10": 7.06, "r²SCAN": 7.04, "PBEsol": 6.85, "LDA": 6.98}, "gap_eV": {"r²SCAN+rVV10": 2.19, "r²SCAN": 2.19, "PBEsol": 1.76, "LDA": 1.96, "HSE06": 3.01}, "lattice_constants_A": {"r²SCAN+rVV10": [3.317, 5.204], "r²SCAN": [3.325, 5.217], "PBEsol": [3.32, 5.207], "LDA": [3.29, 5.16]}, "what_explains_them_in_r²SCAN+rVV10": {"c_over_a": 1.569, "mean_u": 0.3859, "least_and_most_buckling_of_a_column_A": [0.27, 0.68], "volume_per_cation_site_A3": 24.8, "density_g_per_cm3": 5.821, "by_element": {"Ga": {"coordination": 4.0, "bond_A": 1.967, "bader_charge_e": 1.63, "born_charge_11_33_e": [2.69, 2.77], "shift_against_N_pm_per_MV_per_cm": 0.28, "shift_against_N_pm_per_percent_of_strain": 0.87}, "Y": {"coordination": 4.0, "bond_A": 2.225, "bader_charge_e": 2.0, "born_charge_11_33_e": [3.19, 3.53], "shift_against_N_pm_per_MV_per_cm": 0.56, "shift_against_N_pm_per_percent_of_strain": 2.89}, "N": {"coordination": 3.8, "bond_A": 1.987, "bader_charge_e": -1.7, "born_charge_11_33_e": [-2.77, -2.9]}}, "mean_stress_in_the_plane_GPa": 3.2, "effective_polar_frequency_11_33_per_cm": [506, 448], "ions'_part_of_the_permittivity_33": {"linear": 7.08, "between fields of ±1 MV/cm": 7.08}, "with_the_ions_clamped": {"e33_C_per_m2": -0.81, "C33_GPa": 377}, "ions'_part_of_e33_C_per_m2": {"linear": 2.37, "between strains of ±0.5%": 2.37}}}}, "changes": {"from": "GaN with Y on 16.7% of the cation sites, as a (0001) film at 0% biaxial strain", "the wurtzite phase's static permittivity along c": {"r²SCAN+rVV10": 0.39, "r²SCAN": 0.39, "PBEsol": 0.46, "LDA": 0.45, "methods_agree_on_the_sign": "yes"}, "the wurtzite phase's e33, in C/m²": {"r²SCAN+rVV10": 0.2, "r²SCAN": 0.21, "PBEsol": 0.22, "LDA": 0.22, "methods_agree_on_the_sign": "yes"}, "the wurtzite phase's d33 with its plane clamped, in pm/V": {"r²SCAN+rVV10": 1.02, "r²SCAN": 1.01, "PBEsol": 1.19, "LDA": 1.14, "methods_agree_on_the_sign": "yes"}, "the wurtzite phase's thickness coupling kt², in %": {"r²SCAN+rVV10": 1.9, "r²SCAN": 1.8, "PBEsol": 2.0, "LDA": 2.1, "methods_agree_on_the_sign": "yes"}, "the wurtzite phase's C33, in GPa": {"r²SCAN+rVV10": -14, "r²SCAN": -14, "PBEsol": -15, "LDA": -16, "methods_agree_on_the_sign": "yes"}}, "r²SCAN+rVV10_structure_of_the_wurtzite_phase": {"cell_A": [[9.952, 0.0, 0.0], [0.0, 11.491, 0.0], [0.0, 0.0, 10.408]], "fractional_positions": {"Ga": "0.0023 0.0009 0.0004; 0.1627 0.2469 0.9985; 0.9977 0.1623 0.2500; 0.1609 0.4080 0.2480; 0.9927 0.0001 0.5011; 0.1558 0.2501 0.5006; 0.9971 0.1668 0.7499; 0.1629 0.4103 0.7528; 0.0092 0.5045 0.9973; 0.1568 0.7563 0.0020; 0.0035 0.6751 0.2516; 0.1558 0.9243 0.2487; 0.9938 0.4991 0.5069; 0.1548 0.7566 0.5017; 0.9961 0.6680 0.7493; 0.1576 0.9218 0.7534; 0.3275 0.9994 0.0039; 0.4988 0.2517 0.0053; 0.3289 0.1744 0.2464; 0.5077 0.4012 0.2535; 0.5062 0.2430 0.4964; 0.3291 0.1584 0.7531; 0.3302 0.4895 0.0144; 0.4970 0.7530 0.9988; 0.5053 0.9261 0.2531; 0.5095 0.7536 0.5077; 0.4979 0.9191 0.7494; 0.8340 0.2509 0.9961; 0.6705 0.1597 0.2546; 0.6753 0.9970 0.5042; 0.8336 0.2500 0.5052; 0.6692 0.1647 0.7453; 0.8407 0.4196 0.7558; 0.6632 0.4990 0.0000; 0.8448 0.7505 0.9986; 0.8393 0.9203 0.2539; 0.6778 0.5006 0.5105; 0.8349 0.7493 0.5058; 0.6767 0.6728 0.7545; 0.8420 0.9144 0.7484", "Y": "0.3314 0.0036 0.4874; 0.5060 0.4034 0.7455; 0.3255 0.6728 0.2328; 0.3280 0.4917 0.4780; 0.3272 0.6708 0.7509; 0.6681 0.0015 0.9890; 0.8440 0.4129 0.2438; 0.6694 0.6736 0.2456", "N": "0.9974 0.0048 0.1884; 0.1585 0.2464 0.1863; 0.9948 0.1634 0.4407; 0.1336 0.4051 0.4328; 0.9975 0.0053 0.6895; 0.1634 0.2453 0.6916; 0.9980 0.1655 0.9381; 0.1670 0.4119 0.9430; 0.0257 0.5169 0.1821; 0.1465 0.7698 0.1853; 0.9969 0.6635 0.4418; 0.1428 0.9135 0.4342; 0.0034 0.5006 0.6963; 0.1432 0.7637 0.6884; 0.0034 0.6655 0.9364; 0.1648 0.9197 0.9429; 0.3302 0.0058 0.2006; 0.5040 0.2392 0.1927; 0.3290 0.1933 0.4319; 0.5277 0.4055 0.4467; 0.3264 0.9952 0.7008; 0.4969 0.2188 0.6804; 0.3323 0.1663 0.9442; 0.4945 0.4167 0.9572; 0.3356 0.4743 0.2101; 0.4995 0.7755 0.1808; 0.3322 0.6873 0.4575; 0.5218 0.9117 0.4404; 0.3189 0.4884 0.6896; 0.5193 0.7587 0.6944; 0.3272 0.6605 0.9750; 0.4786 0.9103 0.9351; 0.6719 0.9993 0.2021; 0.8325 0.2296 0.1828; 0.6728 0.1615 0.4440; 0.8338 0.4151 0.4572; 0.6727 0.9979 0.6999; 0.8332 0.2527 0.6940; 0.6644 0.1894 0.9307; 0.8387 0.4200 0.9494; 0.6529 0.4909 0.1844; 0.8526 0.7625 0.1847; 0.6702 0.6640 0.4583; 0.8346 0.9133 0.4442; 0.6865 0.5106 0.6990; 0.8372 0.7522 0.6930; 0.6691 0.6693 0.9484; 0.8545 0.9082 0.9339"}}, "run_times": ["one phase's search with PET-MAD, and its r²SCAN+rVV10 relaxations in our DFT code (96 atoms): 162 s on 4 vCPUs (AMD EPYC).", "one phase's search with PET-MAD, and its r²SCAN+rVV10 relaxations in our DFT code (96 atoms): 152 s on 8 vCPUs (AMD EPYC).", "one phase's r²SCAN+rVV10 relaxations in our DFT code as a clamped film, with starts and steps from PET-MAD (96 atoms): 291 s on 8 vCPUs (Intel Xeon).", "r²SCAN+rVV10 relaxations and responses to fields and strains, for 1 phase, in our DFT code (96 atoms): 7,357 s on 16 vCPUs (AMD EPYC 9755).", "the phases relaxed again in r²SCAN, in our DFT code, with steps from PET-MAD (96 atoms): 215 s on 8 vCPUs (Intel Xeon).", "r²SCAN relaxations and responses to fields and strains, for 1 phase, in our DFT code (96 atoms): 6,544 s on 16 vCPUs (Intel Xeon).", "the phases relaxed again in PBEsol, in our DFT code, with steps from PET-MAD (96 atoms): 52 s on 8 vCPUs (AMD EPYC).", "PBEsol relaxations and responses to fields and strains, for 1 phase, in our DFT code (96 atoms): 2,586 s on 16 vCPUs (AMD EPYC).", "the phases relaxed again in LDA, in our DFT code, with steps from PET-MAD (96 atoms): 84 s on 8 vCPUs (Intel Xeon).", "LDA relaxations and responses to fields and strains, for 1 phase, in our DFT code (96 atoms): 4,430 s on 16 vCPUs (Intel Xeon).", "HSE06 single points in our DFT code, with a search for lower electronic states (96 atoms): 180 s on 16 vCPUs (AMD EPYC)."]}